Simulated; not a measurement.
{"film": "amorphous InGaZnO₄ of low density (4.75 g/cm³)", "defect": "an oxygen vacancy", "method": "Plane-wave PAW DFT in VASP 6.6.1, with the potentials In_d, Ga_d_GW, Zn, O and H, at 450 eV, in a periodic amorphous cell of about 72 metal atoms, made self-consistent at the one k-point (¼, ¼, ¼). Each run begins with a rough one in PBEsol, which in a charged cell gives a BRMIX warning, as it starts from neutral atoms. Every run is a single point at a structure that r²SCAN relaxed in our DFT code, in a cell that a learned potential had quenched. A defect's structure is a minimum from a search about one site. It needn't be the lowest there, nor its charge the stable one. The cell has one defect for about 100 O, and a uniform background cancels any charge. Its O are matched to the perfect film's by the least movement, which also names any vacant site, and a distance from the defect is from the nearest of that site and its H. r²SCAN and LAK are meta-GGAs, and HSE06 is a screened hybrid. A hyperfine coupling, as ESR or ENDOR sees it, is between the cell's one unpaired electron and a nucleus, with the atoms at rest, scalar relativity and no spin–orbit coupling. It has an isotropic (Fermi contact) part and a dipolar one, and its principal values include both. The core's polarisation is included for O, and left out for the metals. The nuclear g-factors are 5.586 for ¹H, −0.758 for ¹⁷O, 1.231 for ¹¹⁵In, 1.344 for ⁶⁹Ga and 0.350 for ⁶⁷Zn, from PySCF's table. An atom's spin is that within its own sphere, so the atoms' spins add up to less than one, and H's small sphere holds only about 37% of a neutral H atom's. The spread is the share of the atoms over which the spin lies, by the participation ratio of their spins' sizes. The pattern's standard deviation is that in field of all the ESR lines together, resolved splittings included, from the couplings of all the cell's In, Ga and H, taken as those isotopes, over all directions, at a g of 2 and in a much greater field. It isn't one line's width, and where one nucleus gives most of it, ESR may see separate lines. In, Ga and Zn count as bonded to O within 2.65, 2.35 and 2.5 Å, and to H within 2.45, 2.2 and 2.25, and H to O within 1.3.", "film's_making": "The film is modelled by 8 cubic, periodic and stoichiometric cells of 168 atoms, with no surface and no hydrogen of their own. A learned potential cooled each from a melt, at 10 K/ps from 1,900 to 700 K, in a swollen box that it then released, which left it less dense, with wider voids. r²SCAN relaxed the cells to zero pressure, though a cube keeps a shear stress of about 1 GPa, and aged them: it put a vacancy (neutral, and +2) or a proton at each O, or a hydride beside each metal atom, relaxed, undid that and relaxed again, and kept any form that was over 0.04 eV lower with no O–O or metal–metal bond. A wider search can still find lower ones. A sputtered or ALD film isn't made so, and its structure may differ.", "known_errors": "Such a form is almost never the stable one, and many sites have none. Of about 2,100, 99% lay over the mean of the two neighbouring charges in HSE06, and a neutral H atom by 1.7 to 3.2 eV. In eight small radicals in r²SCAN, each element's largest principal values were on average within 3% of those of PySCF with all electrons. In another, whose spin lies in a p orbital of O, r²SCAN's isotropic part there was 50% too large, and HSE06's 4%. At a Zn with spin in its d shell, the core's term that is left out can exceed the isotropic coupling. In six defects' cells in r²SCAN, four k-points moved the largest isotropic coupling by at most 3%, though in three the gap closed, so a larger cell, which wasn't tried, might not hold the electron so. LAK's and HSE06's values are at r²SCAN's structure, and would differ at their own. No second code has repeated a film.", "lab_check": "Against the largest principal values at ten nuclei, of interstitial Zn in ZnSe, H in CaF₂, muonium in MgO and the radicals ZnH, GaO and InO, HSE06's median miss was 5%, with eight within 30%, which passes our bars of 15% and three quarters. r²SCAN's was 5%, and LAK's 6%. But the only Ga and In among them, in GaO and InO, were 46 and 68% too small in HSE06, 30 and 44% in r²SCAN, and 10 and 12% in LAK. We found no measured coupling of a vacancy, or in a film.", "series": "Hyperfine couplings: oxygen vacancies in amorphous InGaZnO₄ of low density (4.75 g/cm³)", "cell": {"name": "cell 8, site 152", "atoms_with_no_defect": "In24 Ga24 Zn24 O96", "side_Å": 13.98, "film's_density_g/cm³": 4.75}, "charge": "+1", "metals_about_the_vacant_site_in_the_perfect_film": "In2Zn", "atoms_within_4_Å_of_the_defect_or_described_below,_by_their_numbers_in_this_cell,_xyz_in_Å": "the vacant site: 0.00 0.00 0.00; In 11: 2.06 -0.18 -0.41; O 86: -2.04 0.55 1.23; Zn 52: -0.87 -0.30 2.30; In 21: -1.74 1.81 -0.43; O 123: 1.49 0.08 -2.48; O 101: 2.40 1.58 0.65; Ga 37: -0.25 0.00 -3.08; O 73: -1.26 1.50 -2.49; O 76: -0.28 3.15 0.30; O 82: 0.44 -0.10 3.57; Ga 26: -3.52 -0.46 0.67; O 117: -3.49 0.44 -0.89; O 87: -1.72 -1.08 -3.04; O 155: -3.01 -2.19 1.06; In 12: 1.44 3.29 1.50; In 18: 2.42 0.71 -4.37; Ga 31: 4.10 2.29 0.46; Zn 61: 5.32 -0.20 -1.09; O 158: 3.92 -1.01 0.02", "electrons": "one more than O²⁻, OH⁻, H⁻ and H₂ need", "spin's_spread": {"r²SCAN": 0.025, "LAK": 0.027, "HSE06": 0.022}, "atom_with_the_most_spin_in_its_sphere": {"r²SCAN": "In 11", "LAK": "In 11", "HSE06": "In 11"}, "nuclei,_which_are_any_H_and_the_atoms_with_the_most_spin_or_contact_density": [{"nucleus": "¹¹⁵In of atom 11", "neighbours": "O at 2.08, 2.09 and 2.16 Å; nearest metal Ga at 3.32 Å", "from_the_defect_Å": 2.11, "in_the_perfect_film": "O at 2.06, 2.08, 2.08 and 2.09 Å; nearest metal Ga at 3.28 Å", "moved_from_there_Å": 0.25, "spin_in_s,_p_and_d": {"r²SCAN": "0.164 0.090 0.000", "LAK": "0.168 0.087 -0.004", "HSE06": "0.190 0.087 0.004"}, "isotropic_coupling_MHz": {"r²SCAN": 5150, "LAK": 5085, "HSE06": 5412}, "principal_values_MHz": {"r²SCAN": [5056, 5058, 5335], "LAK": [4990, 4992, 5272], "HSE06": [5313, 5317, 5606]}}, {"nucleus": "¹⁷O of atom 158", "neighbours_(and_how_many_O_each_metal_has)": "Zn at 1.89 Å (3 O), Zn at 1.96 Å (4 O), In at 2.08 Å (3 O)", "from_the_defect_Å": 4.04, "in_the_perfect_film": "Zn at 1.91 Å (3 O), Zn at 1.98 Å (4 O), In at 2.08 Å (4 O)", "moved_from_there_Å": 0.18, "spin_in_s,_p_and_d": {"r²SCAN": "0.006 0.058 0.000", "LAK": "0.006 0.062 0.000", "HSE06": "0.007 0.058 0.000"}, "isotropic_coupling_MHz": {"r²SCAN": -53.9, "LAK": -56.3, "HSE06": -54.7}, "principal_values_MHz": {"r²SCAN": [-42.3, -42.4, -76.9], "LAK": [-45.2, -45.6, -78.2], "HSE06": [-42.8, -43.1, -78.1]}}, {"nucleus": "¹⁷O of atom 123", "neighbours_(and_how_many_O_each_metal_has)": "Ga at 1.84 Å (4 O), In at 2.16 Å (3 O), In at 2.19 Å (6 O)", "from_the_defect_Å": 2.89, "in_the_perfect_film": "Ga at 1.85 Å (4 O), In at 2.09 Å (4 O), In at 2.17 Å (6 O)", "moved_from_there_Å": 0.05, "spin_in_s,_p_and_d": {"r²SCAN": "0.011 0.053 0.000", "LAK": "0.011 0.058 0.000", "HSE06": "0.012 0.051 0.000"}, "isotropic_coupling_MHz": {"r²SCAN": -104, "LAK": -104, "HSE06": -108}, "principal_values_MHz": {"r²SCAN": [-93, -94, -124], "LAK": [-94, -94, -124], "HSE06": [-98, -98, -129]}}, {"nucleus": "¹¹⁵In of atom 18", "neighbours": "O at 2.09, 2.18, 2.19, 2.34, 2.34 and 2.40 Å; nearest metal Ga at 2.99 Å", "from_the_defect_Å": 5.04, "in_the_perfect_film": "O at 2.09, 2.17, 2.19, 2.32, 2.34 and 2.35 Å; nearest metal Ga at 2.99 Å", "moved_from_there_Å": 0.04, "spin_in_s,_p_and_d": {"r²SCAN": "0.008 0.006 0.001", "LAK": "0.008 0.007 0.001", "HSE06": "0.009 0.006 0.001"}, "isotropic_coupling_MHz": {"r²SCAN": 259, "LAK": 224, "HSE06": 241}, "principal_values_MHz": {"r²SCAN": [251, 252, 273], "LAK": [217, 217, 239], "HSE06": [233, 234, 255]}}, {"nucleus": "⁶⁷Zn of atom 61", "neighbours": "O at 1.91, 1.96, 1.99 and 2.05 Å; nearest metal Ga at 3.03 Å", "from_the_defect_Å": 5.43, "in_the_perfect_film": "O at 1.92, 1.98, 2.00 and 2.07 Å; nearest metal Ga at 3.04 Å", "moved_from_there_Å": 0.09, "spin_in_s,_p_and_d": {"r²SCAN": "0.003 0.002 0.002", "LAK": "0.003 0.002 0.002", "HSE06": "0.002 0.002 0.001"}, "isotropic_coupling_MHz": {"r²SCAN": 11.8, "LAK": 11.3, "HSE06": 10.2}, "principal_values_MHz": {"r²SCAN": [11.0, 11.3, 13.1], "LAK": [10.5, 10.8, 12.7], "HSE06": [9.6, 9.8, 11.3]}}, {"nucleus": "⁶⁹Ga of atom 31", "neighbours": "O at 1.82, 1.85, 1.89 and 1.90 Å; nearest metal In at 3.02 Å", "from_the_defect_Å": 4.72, "in_the_perfect_film": "O at 1.81, 1.83, 1.89 and 1.90 Å; nearest metal In at 3.02 Å", "moved_from_there_Å": 0.08, "spin_in_s,_p_and_d": {"r²SCAN": "0.003 0.002 0.001", "LAK": "0.003 0.002 0.001", "HSE06": "0.003 0.002 0.001"}, "isotropic_coupling_MHz": {"r²SCAN": 57.6, "LAK": 55.3, "HSE06": 50.4}, "principal_values_MHz": {"r²SCAN": [55.3, 55.9, 61.5], "LAK": [52.8, 53.4, 59.6], "HSE06": [48.1, 48.7, 54.2]}}], "ESR_pattern's_standard_deviation_mT": {"whole": {"r²SCAN": 529.3, "LAK": 522.5, "HSE06": 556.1}, "without_the_nucleus_that_adds_most": {"r²SCAN": 27.3, "LAK": 23.6, "HSE06": 25.4}}, "run_times": ["r²SCAN single point with spin, and hyperfine couplings, in VASP (167 atoms): 2,657 s on 16 vCPUs (AMD EPYC).", "LAK single point with spin, and hyperfine couplings, in VASP (167 atoms): 2,653 s on 16 vCPUs (AMD EPYC).", "HSE06 single point with spin, and hyperfine couplings, in VASP (167 atoms): 3,873 s on 32 vCPUs (Intel Xeon)."]}